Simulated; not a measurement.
{"subject": "Diffusion of one Ru adatom on Cu(100) with Pd in a quarter of its top layer", "series": ["Adatoms on Cu(100) with Pd in a quarter of its top layer, in which the adatom changes", "Ru adatoms on Cu(100), with a solute in a quarter of its top layer, in which the solute changes"], "substrate": "The cell has Cu₇₆Pd₄ and one adatom, in 10.07 × 10.07 Å at 90°, and is 22.6 Å high. It was cut from the fcc crystal (a = 3.561 Å in r²SCAN+rVV10), with close-packed rows along x, and its lowest 32 atoms are held. The added element's arrangement is a chosen model, p(2×2), and wasn't compared with others, such as mixed, clustered or misfitted ones. The clean slab was relaxed in each semilocal method, also from one random shake, which found nothing lower by over 0.02 eV. No other reconstruction was tried, whatever the real face does.", "method": {"r²SCAN+rVV10": "Plane-wave PAW in the DFT code, with a cutoff of 450 eV (the middle of a smooth one), 3 × 3 k-points centred on Γ, Gaussian smearing of 0.15 eV extrapolated to zero, and a dipole correction. Spin is collinear, with a free moment. Each site and saddle is converged to 0.03 eV/Å on DFT's own forces, and each saddle's DFT curvature along its path is negative or nearly zero, unless a doubt says otherwise. Forces had an SCF tolerance of 1e-6 eV an atom, which is looser than the default. Each energy had the default, and the program's search for lower electronic states.", "PBEsol": "Converged in the same way at its own lattice constant (+0.1%), with a cutoff of 420 eV. Its points began at r²SCAN+rVV10's, and it had no search of its own for other sites or paths.", "RPBE": "Converged in the same way at its own lattice constant (+3.2%), with a cutoff of 420 eV. Its points began at r²SCAN+rVV10's, and it had no search of its own for other sites or paths.", "search": "The learned potential PET-MAD-S v1.6.0 and then PET-OMat-S v1.0.0, corrected to this case's 28 r²SCAN+rVV10 points, proposed the structures. From 9 unlike places it found 1 site and traced 2 paths between sites, and 5 exchanges with one surface atom, of which DFT followed the lowest if it came within about 0.6 eV of the hops. Every energy here is DFT's, but which sites a saddle joins, and the stability of each point in other directions, rest on that corrected potential.", "left_out": "The energies have no zero-point or thermal part, and no spin–orbit coupling. The cell is neutral, and the surface has no defects but those named."}, "known_errors": ["No measurement on a strained, capped, alloyed or partly covered metal was compared. Against 87 measured barriers on flat faces, mostly of metals, r²SCAN+rVV10's median error is 26% (0.08 eV), more often too high than too low, which misses our mark of 20%. Between cases that share an adatom or a substrate and differ by over 0.1 eV, it has the right order in 169 of 186 pairs, with a mean error of 47% of the mean difference. The measurements have errors too, and those of different laboratories sometimes differ severalfold. On the 67 that all three have, the median errors are 25% in r²SCAN+rVV10, 26% in PBEsol and 19% in RPBE.", "Against 26 measured adsorption energies of metal atoms, nearly all on metals, r²SCAN+rVV10's median error is 26% (0.53 eV; always guessing the measured median gives 15%), and it binds too strongly in 21. That misses our mark of 10%.", "A harder search from other starts, begun on another potential, was made for 24 random cases of this sort. It changed none of 31 barriers by over 0.03 eV, and 2 more had a value in only one of the searches. Rearranged structures are only met by chance, and it met one over 0.1 eV below the usual search's lowest in 1 of those cases. In one its lowest site was 1.6 eV (20%) higher.", "In 15 random cases on flat metals, two more layers with a finer k-mesh and more vacuum changed barriers by a mean of 0.01 eV (2% of their mean size) and at most 0.03 eV, and adsorption energies by a mean of 0.04 eV (1% or less of their mean size) and at most 0.14 eV. In 1 case the larger cell gave no barrier. In one more the two cells' lowest sites were unlike structures, 2.8 eV apart.", "In 11 random cases on flat metals, a wider cell changed barriers by a mean of 0.01 eV (3% of their mean size) and at most 0.07 eV, and adsorption energies by a mean of 0.04 eV (1% of their mean size) and at most 0.11 eV. In one more the two cells' lowest sites were unlike structures, 1.1 eV apart."], "meanings": "An adsorption energy is from the clean slab and the free atom, and is negative where the atom binds. A barrier for hopping is the highest saddle on the lowest route that was found from the adatom's lowest site to a copy of it, less that site's energy. A structure counts as rearranged, and not as a site, if an atom of the slab has left its place, or if the adatom lies over 2 Å below where it would touch the slab from above (by covalent radii).", "energies_eV": {"barrier for hopping, in the easiest direction": {"r²SCAN+rVV10": 0.801, "PBEsol": 0.984, "RPBE": 0.807}, "adsorption energy": {"r²SCAN+rVV10": -3.79, "PBEsol": -4.418, "RPBE": -3.091}}, "not_found": ["The barrier for exchange with a surface atom isn't given in r²SCAN+rVV10, PBEsol and RPBE, as r²SCAN+rVV10's lowest route slides a whole endless row of the surface, which only so small a cell allows. That route's top lies 0.80, 0.64 and 0.59 eV above the site."], "agreement_between_methods": ["The barrier for hopping spans 0.183 eV among these 3 methods, or 21% of their mean size.", "The adsorption energy spans 1.327 eV among these 3 methods, or 35% of their mean size.", "They agree on the sign of each energy that more than one of them gives."], "rates_per_second": {"about": "At 25, 100, 250 and 400 °C, for crossing one copy of that saddle from the site that its barrier counts from, by transition-state theory with no tunnelling or recrossing. Every method takes r²SCAN+rVV10's prefactors, which treat the adatom alone, on a held slab, as a quantum harmonic oscillator. The prefactors haven't been checked against measurements, and an error of 0.1 eV in a barrier changes a rate 49-fold at 25 °C and 5.6-fold at 400 °C.", "hopping, in the easiest direction": {"prefactor": "4.7e12, 4.6e12, 4.6e12, 4.6e12 (from vibrations of 3.2, 3.7 and 4.7 THz at the site, and 2.5 and 4.9 THz across the saddle)", "r²SCAN+rVV10": "1.3e-1, 7.0e1, 8.8e4, 4.6e6", "PBEsol": "1.1e-4, 2.4e-1, 1.5e3, 2.0e5", "RPBE": "1.1e-1, 5.8e1, 7.7e4, 4.2e6", "fastest_over_slowest": "1.2e3, 3.0e2, 58, 23"}}, "routes_in_r²SCAN+rVV10": {"barrier for hopping, in the easiest direction": "Routes of this height span the whole plane. On the corrected potential one of them has 2 moves, of 2.7 and 2.3 Å, and advances by (0.0, 5.0) Å."}, "sites_and_saddles_in_r²SCAN+rVV10": {"lowest site": {"place": "a fourfold hollow", "nearest_neighbours_A": "1 Cu at 2.43, 2 Cu at 2.47, 1 Pd at 2.55", "height_over_the_clean_slab's_outermost_atom_A": 1.59, "most_displaced_atom_of_the_slab": "Cu, by 0.10 Å", "adatom's_Bader_charge_e": 0.09, "adatom's_Hirshfeld_moment_muB": 2.5, "cell's_moment_muB": 2.96, "change_in_the_work_function_eV": -0.34, "atoms_around_the_adatom_A": "Ru 0.00 0.00 0.00; Cu 1.22 1.22 -1.71; Cu 1.16 -1.41 -1.67; Cu -1.41 1.16 -1.67; Pd -1.42 -1.42 -1.57; Cu -0.11 -0.11 -3.44"}, "saddle of the hop": {"energy_over_the_lowest_site_eV": 0.801, "place": "0.5 Å from a bridge", "nearest_neighbours_A": "1 Cu at 2.34, 1 Pd at 2.54", "height_over_the_clean_slab's_outermost_atom_A": 1.82, "most_displaced_atom_of_the_slab": "Cu, by 0.25 Å", "adatom's_Bader_charge_e": 0.17, "adatom's_Hirshfeld_moment_muB": 2.8, "cell's_moment_muB": 3.07, "change_in_the_work_function_eV": -0.43, "adatom's_rough_share_of_the_motion_along_the_path": 0.87, "atoms_around_the_adatom_A": "Ru 0.00 0.00 0.00; Cu 0.84 0.00 -2.19; Pd -1.75 0.00 -1.84; Cu 0.77 -2.45 -1.87; Cu 0.77 2.45 -1.87; Cu -1.73 -2.51 -1.89; Cu -1.73 2.51 -1.89; Pd 3.30 0.00 -1.81; Cu -0.49 -1.29 -3.75; Cu -0.49 1.29 -3.75"}, "saddle of the exchange, whose barrier isn't given": {"nearest_neighbours_A": "1 Cu at 2.34, 2 Cu at 2.41, 1 Pd at 2.62, 1 Pd at 2.64, 1 Cu at 2.70", "height_over_the_clean_slab's_outermost_atom_A": 1.02, "most_displaced_atom_of_the_slab": "Cu, by 2.25 Å, with its neighbours 2 Cu at 2.30, 1 Ru at 2.34 Å", "adatom's_Bader_charge_e": 0.04, "adatom's_Hirshfeld_moment_muB": 2.17, "cell's_moment_muB": 2.56, "change_in_the_work_function_eV": -0.1, "adatom's_rough_share_of_the_motion_along_the_path": 0.46, "atoms_around_the_adatom_A": "Ru 0.00 0.00 0.00; Cu 2.33 0.00 0.21; Cu -1.55 1.44 -1.14; Cu -1.63 -1.36 -1.14; Pd 1.06 -2.27 -0.78; Pd 1.03 2.30 -0.78; Cu -0.22 0.04 -2.69; Cu 2.21 0.03 -2.76; Cu -0.24 -2.48 -2.94; Cu -0.24 2.57 -2.95; Cu 3.52 1.40 -1.19; Cu -2.75 0.04 -2.89; Cu 3.59 -1.33 -1.19; Cu -1.28 -3.76 -1.13"}, "end of the exchange": {"nearest_neighbours_A": "1 Cu at 2.48, 1 Cu at 2.54, 1 Pd at 2.55, 1 Cu at 2.58, 2 Cu at 2.60, 1 Pd at 2.60, 2 Cu at 2.61", "height_over_the_clean_slab's_outermost_atom_A": 0.02, "most_displaced_atom_of_the_slab": "Cu, by 2.56 Å, with its neighbours 1 Cu at 2.39, 1 Cu at 2.41, 1 Ru at 2.48, 1 Pd at 2.53 Å", "place": "in the place of the atom that it pushed out", "adatom's_Bader_charge_e": 0.02, "adatom's_Hirshfeld_moment_muB": 1.74, "cell's_moment_muB": 2.44, "change_in_the_work_function_eV": -0.15, "atoms_around_the_adatom_A": "Ru 0.00 0.00 0.00; Cu 1.47 1.23 1.57; Cu -2.54 -0.01 -0.14; Pd 0.01 -2.55 0.00; Cu -1.24 1.25 -1.89; Cu 1.29 1.26 -1.88; Pd 0.02 2.60 0.02; Cu 1.28 -1.25 -1.89; Cu -1.25 -1.26 -1.91; Cu 2.61 -0.03 -0.11; Cu -2.48 2.50 -0.13; Cu -2.51 -2.52 -0.13; Cu 2.53 -2.52 -0.13; Cu 2.57 2.54 -0.11; Cu 0.02 0.00 -3.68"}}, "clean_surface": {"work_function_eV": {"r²SCAN+rVV10": 4.77, "PBEsol": 4.82, "RPBE": 4.49}, "top_layer's_d_band_centre_from_the_Fermi_level_eV": {"r²SCAN+rVV10": {"Cu": -2.41, "Pd": -2.31}}}, "free_atom": {"moment_muB": {"r²SCAN+rVV10": 4.0, "PBEsol": 4.0, "RPBE": 4.0}}, "run_times": ["r²SCAN+rVV10 relaxation of a bulk metal in the DFT code (1 atoms): 8 s on 8 vCPUs (AMD EPYC).", "r²SCAN+rVV10 relaxation of a clean slab (80 atoms): 378 s on 16 vCPUs (AMD EPYC).", "search for sites and paths on the learned potential PET-MAD-S v1.6.0 (81 atoms): 456 s on 8 vCPUs (AMD EPYC).", "r²SCAN+rVV10 single points that steer the search in the DFT code, 10 runs (81 atoms): 201 to 712 s each on 16 vCPUs (AMD EPYC, Intel Xeon, Intel Xeon 6975P-C, Intel Xeon Platinum 8488C).", "search for sites and paths on the learned potential PET-OMat-S v1.0.0, corrected to the DFT points so far, 3 runs (81 atoms): 136 to 266 s each on 8 vCPUs (AMD EPYC, Intel Xeon).", "r²SCAN+rVV10 points that settle a minimum, and its search for lower states, in the DFT code, 2 runs (81 atoms): 441 to 659 s each on 16 vCPUs (AMD EPYC, Intel Xeon).", "r²SCAN+rVV10 points that settle a saddle, and its search for lower states, in the DFT code, 2 runs (81 atoms): 948 to 3,587 s each on 16 vCPUs (Intel Xeon).", "r²SCAN+rVV10 single point of a clean slab, with the search for lower states, in the DFT code (80 atoms): 488 s on 16 vCPUs (AMD EPYC).", "r²SCAN+rVV10 states of a free atom in the DFT code (1 atoms): 40 s on 8 vCPUs (AMD EPYC).", "r²SCAN+rVV10 single points for the adatom's vibrations in the DFT code, 2 runs (81 atoms): 588 to 1,257 s each on 16 vCPUs (Intel Xeon).", "PBEsol relaxation of a bulk metal in the DFT code (1 atoms): 7 s on 8 vCPUs (AMD EPYC).", "PBEsol relaxation of a clean slab, 2 runs (80 atoms): 24 to 268 s each on 16 vCPUs (AMD EPYC, Intel Xeon).", "PBEsol single point of a clean slab, with the search for lower states, in the DFT code (80 atoms): 751 s on 16 vCPUs (Intel Xeon).", "PBEsol states of a free atom in the DFT code (1 atoms): 14 s on 8 vCPUs (AMD EPYC).", "PBEsol points that settle a minimum, and its search for lower states, in the DFT code (81 atoms): 396 s on 16 vCPUs (Intel Xeon 6975P-C).", "PBEsol points that settle a saddle, and its search for lower states, in the DFT code, 2 runs (81 atoms): 442 to 1,309 s each on 16 vCPUs (AMD EPYC, Intel Xeon Platinum 8175M).", "RPBE relaxation of a bulk metal in the DFT code (1 atoms): 6 s on 8 vCPUs (AMD EPYC).", "RPBE relaxation of a clean slab, 2 runs (80 atoms): 19 to 389 s each on 16 vCPUs (AMD EPYC).", "RPBE single point of a clean slab, with the search for lower states, in the DFT code (80 atoms): 253 s on 16 vCPUs (AMD EPYC).", "RPBE states of a free atom in the DFT code (1 atoms): 16 s on 8 vCPUs (AMD EPYC).", "RPBE points that settle a minimum, and its search for lower states, in the DFT code (81 atoms): 284 s on 16 vCPUs (AMD EPYC).", "RPBE points that settle a saddle, and its search for lower states, in the DFT code, 2 runs (81 atoms): 442 to 554 s each on 16 vCPUs (AMD EPYC)."]}